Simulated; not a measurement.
{"formula": "InAs", "space_group": "F-43m", "property": "point defect", "of": {"defect": "Pb on In's site"}, "method": {"name": "r²SCAN+rVV10 supercell at one k-point, searched from several starting structures in PBEsol, corrected for its size, and set against HSE06's band edges, with the energies of the states that are stable or nearly so from a larger supercell of 128 atoms", "program": "VASP 6.6.1, with our DFT code for the band edges and the permittivity, and pydefect 0.10.1 for the correction", "known_error": "This sort of defect wasn't checked systematically, but donors' levels deeper than 0.1 eV were 0.4 eV from measured ones on average, and anion vacancies' 0.6 eV; formation energies were 0.5 eV off for Schottky and Frenkel pairs, nearly all in halides, and a like calculation of neutral oxygen vacancies was 0.8 eV off; those tests had no larger supercell. This method failed a later check on impurities in Ge, which was that check's only host with a gap under 1 eV. It missed 7 of 21 measured levels, and we allowed at most a fifth. With each missed one put at a band edge, it was off by 24% of the gap on average, and a guess of mid-gap by 23%. That leaves out 9 more, which it hadn't settled or hadn't been run for."}, "notes": ["Charges from +1 to −1 were calculated, in a supercell of 54 atoms whose images lie 12.9 Å apart. There, at one mean-value k-point, away from Γ, VASP relaxed eleven defect structures with PBEsol, and then, with r²SCAN+rVV10, the best at each charge that the defect held. A relaxation stops, often at its first step in the second functional, once it is predicted to gain under 4 meV more in the first or 8 meV in the second, and that gain is counted. One that runs out of steps may have up to 50 meV left. The size correction (after Kumagai and Oba) uses a static permittivity of 14.9, from our DFT code's perturbation theory with r²SCAN. That functional gives this crystal a direct gap of only 0.15 eV, so the permittivity is a rough one, from a coarse k-mesh that avoids the points of high symmetry.", "Spin–orbit coupling is left out, and could move a level in the 6p shell of Pb by half an eV or more, though hardly one in its 6s shell."], "caution": "Some of these results are doubtful; see the notes after them.", "structure": {"cell": {"a": 6.082}, "sites": [["In", "4a", 0, 0, 0], ["As", "4c", 0.25, 0.25, 0.25]], "relaxed_in": "r²SCAN+rVV10", "starting_structure": "a measured one from the Crystallography Open Database"}, "values": {"host_band_gap_eV": 0.43, "stable_charges": [1, 0], "transition_levels": [{"charges": "+1/0", "above_valence_band_eV": 0.42, "below_conduction_band_eV": 0.0, "kind": "shallow donor"}], "formation_energy_with_fermi_level_at_valence_band_top_eV": {"+1": 0.09, "0": 0.52}, "formation_energy_with_fermi_level_in_mid_gap_eV": 0.31, "growth_for_these_energies": {"favours_the_defect": "most", "chemical_potentials_from_elements_at_0_K_eV": {"Pb": -0.17, "In": -0.72}, "in_equilibrium_with": ["elemental As", "solid Pb₃As₂ from Alexandria"]}}, "ground_state": {"method": "r²SCAN+rVV10", "program": "our DFT code", "energy_above_hull_meV_per_atom": 0, "magnetic_order": "none"}, "notes_on_the_results": {"notes": ["Aligned by the mean electrostatic potential, HSE06's valence-band top lies 0.14 eV below r²SCAN+rVV10's, and its conduction-band bottom 0.16 eV above r²SCAN+rVV10's, whose gap is 0.13 eV with the supercell's settings. Unless it is said below, a deep level stays put while those edges move, so its depth changes by that edge's shift.", "With r²SCAN+rVV10, VASP also relaxed the states that are stable or nearly so in a larger supercell, of 128 atoms whose images lie 17.2 Å apart, and corrected them likewise. That changed their energies by 0.00 eV at +1. The results include those changes, while the structures and any other state's energy are the first cell's. Counting from the valence-band top, the first cell alone gave (+1/0) shallow, under 0.01 eV from the conduction-band bottom by a hydrogen-like model.", "The level (+1/0) is shallow: no deeper state of its electron was found by a search that began in PBEsol, and a hydrogen-like model with a calculated band mass of 0.046 free-electron masses binds it by under 0.01 eV.", "At a charge of +1, it has 4 As at 2.71 Å, where In had 4 As at 2.63 Å.", "With the Fermi level at the valence-band top, the formation energy is 2.28 eV at a charge of −1. By these runs that charge is never stable, and in a larger cell the defect may not keep it.", "With so narrow a gap in r²SCAN the bands are far from parabolic, so the band mass is rough, and so is a shallow level's depth. Only the nearest neighbours are listed, so longer bonds may be left out.", "The functionals r²SCAN+rVV10, HSE06 and DD-RSH-CAM agree that this defect can turn positive (a donor level), and that it is stable at a charge of +1 and 0. A level counts here however deep it is, and needn't dope the crystal. The one level that can be compared is (+1/0): r²SCAN+rVV10, HSE06 and DD-RSH-CAM make it shallow by the same hydrogen-like model, and differ by 2% of the gap. These results aren't independent: each hybrid starts from r²SCAN+rVV10's structures and spins and tries no other charge, and r²SCAN+rVV10 takes HSE06's band edges.", "Across a series of dopants on In's site in this crystal, r²SCAN+rVV10 and HSE06 only partly agree on the trend of the levels that both give as values. Among 14 dopants, 27 pairs of those levels have the same charges and lie at least 5% of the gap apart in some functional, and both put 20 of these pairs in the same order. That leaves out any level that one of them doesn't settle, on which they may agree less. On whether a dopant can turn positive, negative, both or neither anywhere in the gap, they agree for 20 of the 21 whose stable charges both give. DD-RSH-CAM has too few of those levels to be compared.", "The remaining notes are on the crystal's structure and ground state.", "In r²SCAN+rVV10, a gap as narrow as this crystal's is often half the real one, or less."]}, "run_times": {"this_property": ["Our DFT code, r²SCAN single point, 2 runs (2 atoms): 2 s (6×6×6 k-mesh) and 6 s (9×9×9 k-mesh) on 4 vCPUs (AMD EPYC 9R45).", "Our DFT code, r²SCAN single point with band energies, 4 runs (2 atoms, 7×7×7 k-mesh): from 3 s (bands at 2 k-points) to 5 s (bands at 4 k-points) on 4 vCPUs, summing to 16 s.", "Our DFT code, HSE06 single point with band energies, 2 runs (2 atoms, 7×7×7 k-mesh): 5 s (bands at 1 k-point) and 17 s (bands at 2 k-points) on 16 vCPUs (AMD EPYC).", "Our DFT code, r²SCAN DFPT permittivity and Born charges with their ground state (2 atoms, 5×5×5 k-mesh): 16 s on 4 vCPUs (Intel Xeon Platinum 8488C).", "Our DFT code, r²SCAN DFPT Γ-point phonons with their ground state (2 atoms, 5×5×5 k-mesh): 31 s on 4 vCPUs (Intel Xeon Platinum 8259CL).", "pydefect, finite-size charge corrections, 17 runs: 1 to 3 s each on 4 vCPUs (AMD EPYC), summing to 41 s.", "Its runs, timed or not, include those on the perfect crystal, and any on an element, but not those behind its hull of competing phases."]}}